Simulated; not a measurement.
{"formula": "Y2Ti2O7", "space_group": "Fd-3m", "property": "relaxed structure and ground state", "method": {"name": "revPBE+D3", "program": "dft", "in_general": "The crystal is relaxed with density functional theory in a plane-wave PAW code, using revPBE+D3, with spin. That is revPBE, a GGA functional, with the D3(BJ) correction for dispersion forces. DFT starts from a learned potential's guess (PET-MAD or PET-OMat) where that lies near the starting structure, and from the starting structure too where the guess goes far. A few collinear magnetic orders are tried wherever a moment survives, and the relaxation keeps the starting symmetry unless such an order lowers it. All this is at 0 K, for perfectly ordered crystals, without zero-point energy, spin–orbit coupling or a Hubbard U."}, "structure": {"origin_choice": 2, "cell": {"a": 10.095}, "sites": [["Y", "16c", 0, 0, 0], ["Ti", "16d", 0.5, 0.5, 0.5], ["O", "8a", 0.125, 0.125, 0.125], ["O", "48f", 0.4198, 0.125, 0.125]], "relaxed_in": "revPBE+D3", "starting_structure": "a measured one from the Crystallography Open Database", "before_relaxation": {"space_group": "Fd-3m", "origin_choice": 2, "cell": {"a": 10.099}, "sites": [["Y", "16c", 0, 0, 0], ["Ti", "16d", 0.5, 0.5, 0.5], ["O", "8a", 0.125, 0.125, 0.125], ["O", "48f", 0.4247, 0.125, 0.125]]}}, "values": {"volume_Å3_per_atom": 11.69, "density_g_per_cm3": 4.98, "formation_energy_eV_per_atom": -3.297, "band_gap_eV": 2.88, "least_direct_gap_eV": 2.88, "magnetic_order": "none"}, "measured": ["Measured at 293 K: a = 10.099 Å (Chtoun et al., European Journal of Solid State and Inorganic Chemistry 34, 553, 1997; COD 4030878). The relaxed volume is 0.1% smaller. In the measured cell, the relaxed fractional coordinates put every atom within 0.05 Å of its measured place."], "notes_on_the_results": {"notes": ["Relaxed Y₂Ti₂O₇: space group Fd-3m, 22 atoms in the primitive cell, 11.69 Å³ per atom, 4.98 g/cm³", "Neighbours: Y has 8 O (2 at 2.19 and 6 at 2.47 Å, the nearest two 180° apart). Ti has 6 O at 1.96 Å [TiO₆ octahedron, angles 83 to 97°]. O1 has 4 Y at 2.19 Å. O2 has 2 Ti at 1.96 Å (131° apart) and 2 Y at 2.47 Å. The shortest Y–Y distance is 3.57 Å, Y–Ti 3.57 Å and Ti–Ti 3.57 Å.", "Formation energy: −3.297 eV per atom, from hcp Y (space group P6_3/mmc), ω-Ti (space group P6/mmm; revPBE+D3 puts this form 19 meV per atom lower than hcp Ti) and O₂ molecules.", "Magnetism: no moments survive from a start with parallel spins.", "Band gap (revPBE+D3): 2.88 eV, direct, at Γ. The valence bands are as high at X, to within 0.01 eV."]}, "run_times": {"this_calculation": ["revPBE+D3 single point, 2 runs (22 atoms): 7 s (6×6×6 k-mesh) and 13 s (4×4×4 k-mesh, spin-polarised) on 4 vCPUs (AMD EPYC).", "revPBE+D3 relaxation (22 atoms, 4×4×4 k-mesh, 4 steps): 19 s on 4 vCPUs (AMD EPYC).", "revPBE+D3 single point with band energies, 2 runs (22 atoms, 4×4×4 k-mesh): 8 s (bands at 5 k-points) and 14 s (bands at 20 k-points) on 4 vCPUs (Intel Xeon).", "s-dftd3, D3 dispersion energies at several volumes (22 atoms): 2 s on 4 vCPUs (AMD EPYC).", "Together these used 4.2 vCPU-minutes."]}}